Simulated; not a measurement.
{"formula": "YNiSi3", "space_group": "Cmmm", "property": "the elastic constants, and the bulk, shear and Young's moduli, in a hybrid", "method": {"name": "small strains in a hybrid, starting from the crystal as relaxed in HSEsol", "program": "dft", "run_in": "HSEsol", "as_run": ["The DFT code strained the relaxed crystal in HSEsol. Its stresses are corrected for a coarse k-mesh by runs of r²SCAN. r²SCAN has next to no gap there, so a second coarse mesh checks that correction."], "in_general": "The crystal is strained slightly along each independent direction, in the hybrid that relaxed it and its own magnetic order. Each cell's atoms are relaxed on a coarse k-mesh, and r²SCAN's change of stress on a fine one corrects for that, except in a magnetic or correlated insulator, or where a strain nearly closes r²SCAN's gap. The moduli are Hill's means at 0 K. The DFT code relaxes the crystal and each strained cell's atoms, and gives the stresses. Our own scripts combine them and fit the constants.", "caveats": ["Those differ slightly, which adds to the error of any difference between the runs, and can by itself fail a check."]}, "caution": "Some of these results are doubtful; see the notes after them.", "structure": {"cell": {"a": 3.885, "b": 20.793, "c": 3.908}, "sites": [["Y", "4i", 0, 0.1689, 0], ["Ni", "4j", 0, 0.3903, 0.5], ["Si", "4i", 0, 0.4438, 0], ["Si", "4j", 0, 0.0563, 0.5], ["Si", "4j", 0, 0.2825, 0.5]], "relaxed_in": "HSEsol", "starting_structure": "a calculated one from the Materials Project"}, "values": {"bulk_modulus_in_GPa": 138, "shear_modulus_in_GPa": 102, "Young's_modulus_in_GPa": 245}, "notes_on_the_results": {"notes": ["The DFT code strained the relaxed crystal in HSEsol. Its stresses are corrected for a coarse k-mesh by runs of r²SCAN. r²SCAN has next to no gap there, so a second coarse mesh checks that correction.", "Elastic constants in GPa (atoms relaxed under strains of about 2%, x along a and y in the plane of a and b): C₁₁ = 272, C₁₂ = 78.1, C₁₃ = 57.2, C₂₂ = 339, C₂₃ = 68.3, C₃₃ = 239, C₄₄ = 97.0, C₅₅ = 92.1, C₆₆ = 108.", "A polycrystal, by Hill's mean: bulk modulus 138 GPa, shear modulus 102 GPa, Young's modulus 245 GPa, Poisson's ratio 0.20.", "A strain moves atoms by up to 0.07 Å, so a constant may depend on the strain's size.", "With 216 k-points on the coarse mesh in place of 100, the bulk and shear moduli are 138 and 102 GPa, and single strains' stiffnesses move by up to 2%.", "Held at HSEsol's lattice and not its own, and with its atoms relaxed, r²SCAN gives a bulk modulus of 145 GPa and a shear modulus of 101 GPa."], "on_the_method": {"caveats": ["With 216 k-points on the coarse mesh in place of 100, the bulk and shear moduli are 138 and 102 GPa, and single strains' stiffnesses move by up to 2%."]}}, "run_times": {"this_calculation": ["r²SCAN relaxation in a fixed cell for the elastic constants, 7 runs (10 atoms, 15×15×15 k-mesh): from 2.0 min (4 steps) to 5.1 min (7 steps) on 16 vCPUs (AMD EPYC), summing to 22 min.", "HSEsol relaxation in a fixed cell for the elastic constants, 6 runs (10 atoms, 100 k-points): from 2.6 min (4 steps) to 12 min (7 steps) on 16 vCPUs (AMD EPYC), summing to 31 min.", "r²SCAN single point for the elastic constants, 12 runs (10 atoms): from 8 s (100 k-points) to 15 s (216 k-points) on 4 vCPUs (Intel Xeon), summing to 2.1 min.", "r²SCAN single point for the elastic constants, 6 runs (10 atoms, 15×15×15 k-mesh): 25 to 44 s each on 16 vCPUs (AMD EPYC), summing to 3.5 min.", "HSEsol single point for the elastic constants, 6 runs (10 atoms, 216 k-points): 2.8 to 5.4 min each on 16 vCPUs (AMD EPYC), summing to 22 min.", "Together these used 21 vCPU-hours."]}}